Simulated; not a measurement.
{"formula": "SrLa5As6", "space_group": "C2/m", "property": "electric field gradients and quadrupole couplings", "method": {"name": "r²SCAN+rVV10", "program": "dft", "known_error": "In our tests on 74 crystals, 83 quadrupole couplings of various elements lay typically 10% from the measured ones, and within 25% four times in five, though small ones can be far off."}, "notes": ["The gradients are for atoms at rest. Vzz is the tensor's principal value of largest size. A coupling is the size of eQVzz/h, for the isotope's tabulated quadrupole moment Q (Stone, IAEA, INDC(NDS)-0833, 2021). A site's number counts its element's sites in the structure's order."], "caution": "Some of these results are doubtful; see the notes after them.", "structure": {"cell": {"a": 7.587, "b": 13.152, "c": 7.581, "beta": 109.5}, "sites": [["Sr", "2a", 0, 0, 0], ["La", "2d", 0, 0.5, 0.5], ["La", "4g", 0, 0.333, 0], ["La", "4h", 0, 0.1651, 0.5], ["As", "4i", 0.2565, 0, 0.7462], ["As", "8j", 0.2447, 0.3294, 0.7464]], "relaxed_in": "r²SCAN+rVV10", "starting_structure": "a calculated one from the Alexandria database"}, "values": {"sites": {"Sr": {"Vzz_1e21_V_per_m2": 0.18, "asymmetry": 0.31, "isotope": "87Sr", "quadrupole_coupling_size_MHz": 1.35, "highest_NQR_line_MHz": 0.222}, "La1": {"Vzz_1e21_V_per_m2": -3.78, "asymmetry": 0.54, "isotope": "139La", "quadrupole_coupling_size_MHz": 18.8, "highest_NQR_line_MHz": 3.92}, "La2": {"Vzz_1e21_V_per_m2": -0.89, "asymmetry": 0.06, "isotope": "139La", "quadrupole_coupling_size_MHz": 4.43, "highest_NQR_line_MHz": 0.95}, "La3": {"Vzz_1e21_V_per_m2": 2.08, "asymmetry": 0.13, "isotope": "139La", "quadrupole_coupling_size_MHz": 10.4, "highest_NQR_line_MHz": 2.22}, "As1": {"Vzz_1e21_V_per_m2": 0.8, "asymmetry": 0.74, "Vzz_axis": "at 87° to its shortest bond (to La)", "isotope": "75As", "quadrupole_coupling_size_MHz": 6.04, "highest_NQR_line_MHz": 3.29}, "As2": {"Vzz_1e21_V_per_m2": -0.66, "asymmetry": 0.72, "Vzz_axis": "along its bonds to La and Sr", "isotope": "75As", "quadrupole_coupling_size_MHz": 4.96, "highest_NQR_line_MHz": 2.69}}}, "ground_state": {"method": "r²SCAN+rVV10", "program": "dft", "energy_above_hull_meV_per_atom": 46, "magnetic_order": "none"}, "notes_on_the_results": {"notes": ["At As1, a coarser mesh of k-points changes the gradient by 21%.", "At As2, a coarser mesh of k-points changes the gradient by 22%.", "By Löwdin's projections, As1's p orbital along the axis of Vzz holds 1.30 electrons, and the two across it 1.32 each on average; As2's p orbital along the axis of Vzz holds 1.34 electrons, and the two across it 1.30 each on average. These counts move charge from anions to cations, so they compare only between sites with like neighbours, and to about 0.03 electron. In our tests an imbalance of under 0.2 electron followed the gradient poorly.", "At Sr, La1, La2 and La3, a coarser mesh of k-points may change the gradient by up to a quarter, or by 0.04 × 10²¹ V/m² where it is small."]}, "run_times": {"this_property": ["r²SCAN+rVV10 single point with electric field gradients, 2 runs (12 atoms): 19 s (294 k-points) and 26 s (576 k-points) on 16 vCPUs (AMD EPYC).", "r²SCAN+rVV10 single point (12 atoms, 294 k-points): 28 s on 16 vCPUs (AMD EPYC).", "Together these used 19 vCPU-minutes."]}}